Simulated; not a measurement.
{"formula": "Rb3Pm2DyTe6", "space_group": "C2/m", "property": "relaxed structure and formation energy", "method": {"name": "r²SCAN+rVV10", "program": "our DFT code"}, "notes": ["A learned potential took the relaxation's first steps, and DFT finished it. No distortion of lower symmetry was looked for, except any that an order of spins or orbitals brings, so the crystal may be unstable against one.", "The values with spin–orbit coupling rest on a further run, with no atom moved. All the others leave it out. In our tests on six compounds, our DFT code and VASP differed by 0.01 eV per atom on average in the coupling's effect on the formation energy.", "The hull is built from a list of measured and predicted phases of these elements, in the same method. Most of those were relaxed by a learned potential and then loosely by DFT, which in a few left the potential's cell as it was.", "The density takes Pm's mass number as 145.", "A label such as Rb1 counts that element's sites, in the structure's order.", "The formation energy is relative to bcc Rb, double hcp Pm, hcp Dy (taken without spin, though weak 5d moments would lower that metal by about 20 meV per atom in r²SCAN with 4f frozen) and trigonal Te.", "Our list of phases has no other structure of this formula, so none was compared.", "Pm and Dy are calculated as trivalent, with their 4f electrons held in the core, so those moments and levels are left out. Their PAW files are pslibrary's, regenerated with an added f projector that was set by agreement with VASP.", "Holding 4f in the core leaves false steps in formation energy from one lanthanide to the next. The energy above the hull mostly cancels these steps. A frozen 4f shell overstates the lanthanides' contraction. In our r²SCAN tests against measured cells, insulators' volumes were typically 2% too large with Pr or Nd and 1 to 2% too small with Dy to Tm, against 0.5% too large with Y, La or Lu.", "Promethium has no stable isotope, so this crystal is radioactive.", "The gap in r²SCAN+rVV10 is typically 20 to 30% too narrow, by our tests.", "With spin–orbit coupling a gap in r²SCAN+rVV10 is usually too narrow, so it needn't be nearer the real one than the gap without.", "Its values with spin–orbit coupling are our DFT code's without it, plus the changes that VASP finds in r²SCAN, since our DFT code can't add it with our PAW files that hold 4f electrons in the core."], "values": {"formation_energy_eV_per_atom": -1.662, "energy_above_hull_meV_per_atom": 1, "band_gap_eV": 1.54, "gap_is_direct": false, "least_direct_gap_eV": 2.11, "density_g_per_cm3": 5.4, "volume_Å3_per_atom": 37.77, "magnetic_order_without_4f_moments": "none", "formation_energy_with_spin_orbit_eV_per_atom": -1.649, "band_gap_with_spin_orbit_eV": 1.25, "least_direct_gap_with_spin_orbit_eV": 1.99, "dimensions_of_bonding": 3, "is_polar": false, "nearest_neighbours_Å": {"Dy–Te": 3.1, "Pm–Te": 3.16, "Rb–Te": 3.6}, "neighbours": {"Rb1": "6 Te (4 at 3.60 and 2 at 3.65 Å) [RbTe₆ octahedron, angles 77 to 103°]", "Rb2": "6 Te (2 at 3.60, 2 at 3.61 and 2 at 3.64 Å) [RbTe₆ octahedron, angles 76 to 103°]", "Pm": "6 Te (4 at 3.16 and 2 at 3.17 Å) [PmTe₆ octahedron, angles 86 to 93°]", "Dy": "6 Te (4 at 3.10 and 2 at 3.11 Å) [DyTe₆ octahedron]", "Te1": "1 Dy at 3.11 Å, 2 Pm at 3.16 Å and 3 Rb (2 at 3.61 and 1 at 3.65 Å)", "Te2": "1 Dy at 3.10 Å, 2 Pm at 3.16 and 3.17 Å and 3 Rb (2 at 3.60 and 1 at 3.64 Å)"}, "lowest_mixture_of_other_formulas": [{"formula": "RbPmTe2", "space_group": "R-3m", "share_of_atoms": 0.667, "formation_energy_eV_per_atom": -1.67, "structure_is_by_analogy": true}, {"formula": "RbDyTe2", "space_group": "R-3m", "share_of_atoms": 0.333, "formation_energy_eV_per_atom": -1.65, "structure_is_by_analogy": true}], "energy_above_that_mixture_meV_per_atom": 1}, "structure": {"cell": {"a": 7.874, "b": 13.638, "c": 8.841, "beta": 107.27}, "sites": [["Rb", "2a", 0, 0, 0], ["Rb", "4g", 0, 0.3313, 0], ["Pm", "4h", 0, 0.1664, 0.5], ["Dy", "2d", 0, 0.5, 0.5], ["Te", "4i", 0.2415, 0, 0.7057], ["Te", "8j", 0.2318, 0.3364, 0.7047]], "relaxed_in": "r²SCAN+rVV10", "before_relaxation": {"source": "a calculated one from the Alexandria database", "space_group": "C2/m", "cell": {"a": 7.951, "b": 13.772, "c": 8.966, "beta": 107.2}, "sites": [["Rb", "2a", 0, 0, 0], ["Rb", "4g", 0, 0.3317, 0], ["Pm", "4h", 0, 0.1665, 0.5], ["Dy", "2d", 0, 0.5, 0.5], ["Te", "4i", 0.2401, 0, 0.7026], ["Te", "8j", 0.2311, 0.3362, 0.7021]]}}, "notes_on_the_results": {"notes": ["Through its 6 Te, Pm shares edges with 3 Pm and 3 Dy. Through its 6 Te, Dy shares edges with 6 Pm. That count leaves out Rb.", "No moments survive from a start with parallel spins.", "The band gap is indirect, from Γ to the zone-boundary point k = (0, 1, 0). The least direct gap lies at a point near k = (0, 0.84, 0). Here k is in the reciprocal axes of the conventional cell.", "In VASP's r²SCAN, the gap with spin–orbit coupling is 1.29 eV, against 1.59 eV without it. Its band edges weren't searched for again with spin–orbit coupling, so its gap with that may be too wide."], "on_the_method": {"known_error": "On compounds with a large volume per atom in our tests, it missed measured formation enthalpies by 0.06 eV per atom and volumes by 1.7% on average. Its competing phases and elements may have used any of our builds. Put on one zero, their energies agreed within 0.13 meV per atom in nine of ten, but about one magnetic run in fifty ended in another state."}}, "run_times": {"relaxation_and_ground_state": ["The learned potential PET-OMat, first guess at the structure, which DFT may not use (12 atoms): 7 s on 4 vCPUs (AMD EPYC).", "Our DFT code, r²SCAN+rVV10 single point (12 atoms, 3×3×3 k-mesh, spin-polarised): 22 s on 4 vCPUs (Intel Xeon).", "Our DFT code, r²SCAN+rVV10 relaxation, 2 runs (12 atoms): 12 s (3×3×3 k-mesh, 5 steps) and 20 s (100 k-points, 2 steps) on 16 vCPUs (Intel Xeon).", "Our DFT code, r²SCAN+rVV10 single point with band energies, 3 runs (12 atoms, 3×3×3 k-mesh): from 13 s (bands at 52 k-points) to 22 s (bands at 65 k-points) on 16 vCPUs (Intel Xeon), summing to 51 s.", "Our DFT code, r²SCAN+rVV10 single point with band energies (12 atoms, 3×3×3 k-mesh, bands at 8 k-points): 28 s on 4 vCPUs (Intel Xeon)."]}}